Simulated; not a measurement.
{"formula": "Ba4Sn3MoO12", "space_group": "I4/mmm", "property": "altermagnetism and spin splitting", "method": {"name": "r²SCAN+U (U = 2.7 eV on Mo)", "program": "dft", "known_error": "Its classing of a given order agreed with a second analysis for all 137 antiferromagnets in our tests, so it is as sure as the calculated order and structure."}, "notes": ["These values belong to the calculated collinear order, which may well not be the real one, and another order would have others.", "In the calculated order, spins are opposed in half of the Mo–Mo pairs at 7.14 Å and in all at 8.22 Å. The real crystal's pattern can be another.", "The values leave out spin–orbit coupling.", "The remaining notes are on the crystal's structure and ground state.", "The gap in r²SCAN+U may be too narrow, but a U on Mo or W can also open a gap in a crystal that is really a metal.", "r²SCAN+U can choose the wrong magnetic order, or give one to a crystal that really has none.", "With a U, an order of the d orbitals can distort a crystal far more than it really does."], "caution": "The crystal's structure or ground state is in some doubt; see the notes after the results.", "structure": {"cell": {"a": 8.218, "c": 8.305}, "sites": [["Ba", "8f", 0.25, 0.25, 0.25], ["Sn", "2a", 0, 0, 0], ["Sn", "4c", 0, 0.5, 0], ["Mo", "2b", 0, 0, 0.5], ["O", "4d", 0, 0.5, 0.25], ["O", "4e", 0, 0, 0.2458], ["O", "8i", 0.2518, 0, 0], ["O", "8j", 0.2535, 0.5, 0]], "relaxed_in": "r²SCAN+U (U = 2.7 eV on Mo)", "starting_structure": "a calculated one from the Alexandria database"}, "values": {"is_altermagnet": false, "largest_spin_moment_within_a_sphere_μB": 1.12}, "ground_state": {"method": "r²SCAN+U", "program": "dft", "energy_above_hull_meV_per_atom": 12, "magnetic_order": "antiferromagnetic", "kind_of_order_is_decided_in_this_method": false}, "notes_on_the_results": {"notes": ["It isn't an altermagnet, since a translation takes one spin's atoms to the other's, which makes the two spins' bands the same at every k-point. None of the orders that were searched is one.", "The remaining notes are on the crystal's structure and ground state.", "The crystal's relaxation began in space group Im-3m with 20 atoms in the primitive cell, and didn't keep that symmetry.", "The magnetic order is undecided, since the lowest states are too close to rank with confidence. The spins lie 7.1 Å or more apart and hardly couple, so they would be paramagnetic at all but the lowest temperatures.", "The gap depends on the order: in r²SCAN+U and on the same k-points, another state, with a net moment of 2.0 μB per formula unit, has a gap that is 0.11 eV narrower."]}}